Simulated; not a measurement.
{"formula": "RbHgI6", "space_group": "C2/m", "property": "relaxed structure and formation energy", "method": {"name": "r²SCAN+rVV10", "program": "dft", "known_error": "On layered crystals in our tests, it missed measured formation enthalpies by 0.08 eV per atom and volumes by 1.9% on average. Its competing phases and elements may have used any of our builds. Put on one zero, their energies agreed within 0.13 meV per atom in nine of ten, but about one magnetic run in fifty ended in another state."}, "notes": ["The values with spin–orbit coupling rest on a further run, with no atom moved. All the others leave it out.", "The hull is built from a list of measured and predicted phases of these elements, in the same method. Most of those were relaxed by a learned potential and then loosely by DFT, which in a few left the potential's cell as it was.", "The states at the Fermi level are averaged over about 0.1 eV.", "A label such as I1 counts that element's sites, in the structure's order.", "The formation energy is relative to bcc Rb, solid Hg and solid I₂.", "Our list of phases has no other structure of this formula, so none was compared."], "caution": "Some of these results are doubtful; see the notes after them.", "values": {"formation_energy_eV_per_atom": -0.476, "energy_above_hull_meV_per_atom": 101, "cohesive_energy_eV_per_atom": 1.76, "band_gap_eV": 0.0, "states_at_fermi_level_per_eV_per_atom": 0.11, "unenhanced_sommerfeld_coefficient_mJ_per_K2_per_mol_of_atoms": 0.25, "density_g_per_cm3": 4.69, "volume_Å3_per_atom": 46.31, "magnetic_order": "none", "formation_energy_with_spin_orbit_eV_per_atom": -0.472, "band_gap_with_spin_orbit_eV": 0.0, "states_at_fermi_level_with_spin_orbit_per_eV_per_atom": 0.11, "dimensions_of_bonding": 2, "is_polar": false, "nearest_neighbours_Å": {"Hg–I": 2.63, "I–I": 3.02, "Rb–I": 3.64}, "neighbours": {"Rb": "8 I (2 at 3.64, 2 at 3.66 and 4 at 3.85 Å)", "Hg": "6 I (2 at 2.63 and 4 at 3.48 Å, the nearest two 180° apart)", "I1": "1 Hg at 2.63 Å and 2 Rb at 3.64 and 3.66 Å", "I2": "2 I at 3.02 and 3.08 Å (165° apart), 1 Hg at 3.48 Å and 1 Rb at 3.85 Å"}, "lowest_mixture_of_other_formulas": [{"formula": "RbI3", "space_group": "Pnma", "share_of_atoms": 0.5, "formation_energy_eV_per_atom": -0.905, "structure_is_from": "the Materials Project"}, {"formula": "HgI2", "space_group": "Cmc2_1", "share_of_atoms": 0.375, "formation_energy_eV_per_atom": -0.332, "structure_is_from": "the Materials Project"}, {"formula": "I2", "share_of_atoms": 0.125}], "energy_above_that_mixture_meV_per_atom": 101}, "structure": {"cell": {"a": 10.439, "b": 13.291, "c": 6.045, "beta": 117.93}, "sites": [["Rb", "2a", 0, 0, 0], ["Hg", "2b", 0, 0.5, 0], ["I", "4i", 0.2217, 0, 0.677], ["I", "8j", 0.0219, 0.2652, 0.7655]], "relaxed_in": "r²SCAN+rVV10", "before_relaxation": {"source": "a calculated one from the Open Quantum Materials Database", "space_group": "P-1", "cell": {"a": 6.064, "b": 8.748, "c": 8.919, "alpha": 100.93, "beta": 109.59, "gamma": 106.98}, "sites": [["Rb", "1a", 0, 0, 0], ["Hg", "1g", 0, 0.5, 0.5], ["I", "2i", 0.2146, 0.244, 0.7203], ["I", "2i", 0.2537, 0.7114, 0.2475], ["I", "2i", 0.2919, 0.7695, 0.772]]}}, "notes_on_the_results": {"notes": ["DFT reaches this structure both by itself and after a learned potential has taken the relaxation's first steps. No distortion of lower symmetry was looked for, except any that an order of spins or orbitals brings, so the crystal may be unstable against one.", "The crystal's relaxation began in space group P-1 with 8 atoms in the primitive cell, and ended within 0.03 Å of the higher symmetry of space group C2/m.", "The strongest bonds, judged by their lengths, form layers, and the shortest contact between those is Hg–I at 3.48 Å.", "No lower state came from starting with parallel spins.", "By the formula's charges, there are holes on its Hg or its anions, which r²SCAN+rVV10 may spread too far. So the real crystal may have moments or a gap, as most other salts with such holes do in our calculations."]}, "run_times": {"relaxation_and_ground_state": ["The learned potential PET-MAD, first guess at the structure, which DFT may not use (8 atoms): 16 s on 4 vCPUs (AMD EPYC).", "r²SCAN+rVV10 single point, 3 runs (8 atoms): from 14 s (60 k-points, light settings) to 28 s (24 k-points, spin-polarised) on 4 vCPUs (Intel Xeon), summing to 70 s.", "r²SCAN+rVV10 single point, 2 runs (8 atoms, 60 k-points, spin-polarised, light settings): 10 to 15 s each on 16 vCPUs (Intel Xeon).", "r²SCAN+rVV10 relaxation, 5 runs (8 atoms): from 17 s (45 k-points, 2 steps) to 76 s (240 k-points, 8 steps) on 16 vCPUs (Intel Xeon), summing to 3.4 min.", "r²SCAN+rVV10 single point with band energies (8 atoms, 160 k-points, bands at 357 k-points): 48 s on 16 vCPUs (Intel Xeon).", "r²SCAN+rVV10 single point with density of states (8 atoms, 64 k-points, 512-point k-mesh for the density of states): 34 s on 16 vCPUs (Intel Xeon).", "r²SCAN+rVV10+SOC single point with density of states (8 atoms, 64 k-points, 512-point k-mesh for the density of states): 1.9 min on 16 vCPUs (Intel Xeon).", "Together these used 2.0 vCPU-hours."]}}